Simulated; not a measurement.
{"material": "amorphous Ta₆₈Ge₂₄Te₈ oxide", "family": "optical oxide films and glasses", "design": {"base": "Ta", "second": "Ge", "second_percent": 24, "third": "Te", "third_percent": 8, "fourth": null, "fourth_percent": 0}, "nominal_atomic_percent": {"Ge": 7.19, "O": 70.06, "Ta": 20.36, "Te": 2.4}, "method": "One cell of this glass, which learned potentials quenched from the melt and DFT then relaxed. One cell's values scatter about the glass's. Springs kept the hot anions from pairing. So fast a quench leaves more disorder than a real glass has, and the composition may really crystallise or unmix. VASP then calculated the cells in r²SCAN+rVV10 at one k-point, without spin. A cell counts as relaxed if no force is over 0.15 eV/Å. A learned potential proposes how the ions follow a strain or a field, and directions in which it slides are pinned. That can leave one cell's modulus a fifth too high. The moduli are Voigt's averages, an upper bound. Neighbours are counted within 1.32 times the cation's usual distance to its three nearest anions, and their means are over the cations. The mean bond length averages each kind of bond's median. The formation energy is from the elements' crystals and molecules, whose runs had their own cutoff and k-meshes, with no correction. The electrons' responses are plain r²SCAN's. The spectrum is of independent electrons on a finer mesh, with the empty bands raised by HSE06's shift. Tauc's line is fitted where α is 30,000 to 200,000 per cm, and no gap is given where it ends well below the cells' lowest transitions. The index is at 633 nm, from ε∞ in a finite field, with that spectrum's dispersion.", "check_against_measurements": {"summary": "Against measurements on dense films and bulk glasses of oxides and oxynitrides, this method's mean error, and its root-mean-square error in a change, were: density 1% low and 5% (45 cases); Young's modulus 18% low and 21% (29 cases); index 1% high and 3% (34 cases); dielectric constant κ 3% low and 37% (76 cases); Tauc gap 13% low and 23% (31 cases, and 1 with no value). Over amorphous materials of all sorts, they were 1% high and 2% for 50 bond lengths, and 1% high and 13% for 53 coordination numbers. No formation energy or thermal conductivity was compared.", "properties": {"density": {"bar": "met", "least_change_taken_as_resolved": "12%"}, "Young's modulus": {"bar": "missed, with an error in a change of 21% (23% among films), against a bar of 11% and 64% for predicting no change", "least_change_taken_as_resolved": "26%"}, "refractive index": {"bar": "missed, with an error in a change of 4.1% among films, against a bar of 3.5% and 19% for predicting no change", "least_change_taken_as_resolved": "7%"}, "dielectric constant κ": {"bar": "missed, with an error in a change of 37% (45% among films), against a bar of 15% and 90% for predicting no change", "least_change_taken_as_resolved": "57%"}, "Tauc gap": {"bar": "missed, with an error in a change of 23%, against a bar of 9% and 39% for predicting no change", "least_change_taken_as_resolved": "26%"}, "mean bond length": {"bar": "missed, with an error in a change of 2.7% among films, against a bar of 2% and 22% for predicting no change", "least_change_taken_as_resolved": "4%"}, "mean coordination number": {"bar": "missed, with an error in a change of 13% (15% among films), against a bar of 10% and 69% for predicting no change", "least_change_taken_as_resolved": "17%"}}}, "atoms_in_the_cell": {"Ge": 7, "O": 68, "Ta": 20, "Te": 2}, "density_g_per_cm3": 6.403, "youngs_modulus_gpa": 66.384, "mean_coordination": 5.0, "mean_bond_length_angstrom": 1.899, "formation_energy_ev_per_atom": -2.624, "bulk_modulus_gpa": 54.292, "shear_modulus_gpa": 25.607, "failures": [], "structure_from_the_learned_potential": {"cubic_cell_side_angstrom": 11.338, "positions_angstrom": {"Ge": [[1.496, 8.212, 0.004], [4.02, 6.188, 2.659], [6.652, 1.718, 2.187], [4.646, 11.291, 8.451], [9.099, 9.638, 0.607], [0.761, 6.346, 9.154], [7.356, 3.271, 6.578]], "O": [[9.194, 8.015, 1.227], [10.843, 6.539, 2.834], [9.891, 9.544, 10.338], [5.868, 0.56, 1.146], [1.242, 1.058, 10.039], [3.804, 8.266, 6.603], [1.404, 9.654, 10.324], [5.406, 10.19, 7.337], [1.873, 7.209, 8.111], [2.929, 2.531, 4.437], [0.403, 0.806, 3.304], [2.316, 6.311, 2.925], [0.275, 7.174, 10.621], [11.182, 3.418, 0.038], [2.953, 0.185, 3.379], [8.117, 4.717, 6.016], [6.681, 9.379, 2.05], [9.676, 10.765, 1.816], [6.379, 3.909, 8.027], [6.35, 7.815, 5.722], [8.582, 2.324, 7.324], [4.225, 3.861, 6.462], [5.231, 9.95, 4.205], [4.622, 5.005, 3.821], [8.586, 3.661, 9.855], [1.472, 4.868, 9.613], [7.437, 2.855, 1.105], [2.361, 8.885, 4.312], [10.698, 0.184, 8.455], [1.102, 6.994, 5.354], [1.283, 8.531, 1.696], [8.236, 6.102, 8.23], [10.78, 4.721, 5.706], [6.315, 2.664, 5.373], [1.012, 9.662, 7.217], [2.558, 2.808, 8.539], [7.424, 6.876, 2.976], [8.092, 9.256, 4.401], [5.305, 2.456, 3.023], [6.543, 5.772, 10.715], [4.404, 5.729, 1.017], [4.99, 2.271, 9.995], [10.752, 6.115, 8.102], [7.609, 10.052, 11.063], [9.068, 4.777, 3.322], [9.888, 2.405, 2.144], [4.692, 7.725, 3.14], [9.454, 9.429, 7.298], [9.435, 7.299, 5.685], [5.563, 8.233, 11.17], [4.048, 9.812, 1.411], [9.775, 2.245, 4.676], [2.907, 11.112, 8.302], [4.322, 4.666, 9.85], [5.056, 7.006, 8.667], [2.619, 3.05, 0.081], [2.986, 7.442, 10.826], [9.39, 1.526, 10.746], [7.832, 0.95, 3.196], [0.801, 3.506, 3.31], [11.04, 8.889, 4.209], [8.048, 0.202, 8.748], [7.155, 8.67, 8.565], [5.073, 10.751, 10.057], [9.802, 11.129, 4.939], [9.069, 5.118, 0.71], [4.946, 1.482, 7.661], [11.001, 2.82, 8.749]], "Ta": [[1.104, 3.044, 10.021], [6.526, 8.451, 3.658], [1.962, 8.204, 6.521], [4.631, 3.333, 4.626], [1.165, 10.871, 8.958], [9.517, 1.634, 8.844], [7.379, 4.935, 9.323], [9.738, 0.73, 3.276], [8.58, 9.807, 8.936], [9.549, 5.814, 6.688], [4.295, 3.17, 8.251], [4.733, 6.75, 10.56], [10.465, 3.805, 4.092], [5.625, 8.317, 7.323], [9.295, 3.125, 0.506], [9.653, 9.315, 5.383], [0.965, 7.576, 3.454], [9.055, 6.329, 2.126], [3.659, 9.834, 3.272], [5.714, 10.146, 0.426]], "Te": [[1.915, 1.859, 2.893], [4.45, 3.427, 0.049]]}}, "structure_relaxed_by_dft": {"cubic_cell_side_angstrom": 11.236, "positions_angstrom": {"Ge": [[1.746, 8.307, 0.201], [3.946, 6.054, 2.471], [6.55, 1.701, 2.058], [4.607, 0.075, 8.367], [9.126, 9.615, 0.555], [0.703, 6.389, 9.406], [7.375, 3.239, 6.317]], "O": [[9.022, 7.967, 1.065], [10.708, 6.85, 2.749], [9.947, 9.584, 10.192], [5.801, 0.694, 0.83], [1.206, 1.142, 9.949], [3.691, 8.118, 6.84], [1.525, 9.702, 10.403], [5.327, 10.107, 7.261], [1.543, 7.193, 8.099], [2.84, 2.41, 4.341], [0.278, 0.813, 3.601], [2.235, 6.151, 2.78], [0.427, 7.257, 10.917], [11.144, 3.415, 0.093], [2.729, 0.135, 3.145], [8.32, 4.625, 5.843], [6.672, 9.429, 2.022], [9.691, 10.64, 1.846], [6.282, 3.725, 7.68], [6.185, 7.826, 5.608], [8.535, 2.274, 7.145], [4.098, 3.933, 6.196], [5.056, 9.828, 3.998], [4.582, 4.92, 3.653], [8.305, 3.572, 9.709], [1.604, 4.968, 9.748], [7.362, 2.929, 1.115], [2.425, 8.734, 4.461], [10.598, 0.286, 8.347], [1.152, 6.764, 5.334], [1.736, 8.664, 1.944], [7.895, 5.932, 8.072], [10.83, 4.59, 6.166], [6.31, 2.728, 5.07], [1.003, 9.646, 7.209], [2.487, 2.972, 8.368], [7.18, 6.751, 2.751], [8.166, 8.785, 4.211], [5.098, 2.342, 2.799], [6.609, 5.714, 10.746], [4.353, 5.457, 0.88], [4.754, 1.839, 9.55], [10.407, 6.049, 8.651], [7.638, 10.04, 10.911], [9.215, 4.958, 3.389], [9.763, 2.275, 2.069], [4.584, 7.626, 2.901], [9.364, 9.432, 7.254], [9.619, 7.216, 5.953], [5.692, 8.107, 11.137], [4.044, 9.785, 1.249], [9.386, 2.284, 4.621], [2.861, 11.091, 8.294], [4.785, 4.314, 9.607], [5.157, 6.784, 8.629], [2.746, 2.938, 0.001], [3.124, 7.462, 10.783], [9.305, 1.515, 10.644], [7.62, 0.825, 3.085], [0.604, 3.466, 3.62], [11.139, 8.905, 4.423], [7.898, 0.291, 8.656], [7.118, 8.604, 8.499], [5.067, 10.473, 9.855], [9.424, 11.003, 4.938], [9.057, 5.08, 0.709], [4.725, 1.426, 7.181], [10.866, 2.953, 8.699]], "Ta": [[1.119, 3.1, 9.906], [6.408, 8.374, 3.547], [1.886, 8.145, 6.505], [4.552, 3.25, 4.43], [1.14, 10.795, 8.938], [9.403, 1.695, 8.736], [7.01, 4.788, 9.204], [9.533, 0.726, 3.292], [8.496, 9.812, 8.88], [9.539, 5.746, 6.988], [4.237, 3.112, 7.885], [4.841, 6.646, 10.534], [10.252, 3.878, 4.486], [5.583, 8.251, 7.294], [9.243, 3.113, 0.494], [9.578, 9.182, 5.363], [1.033, 7.459, 3.55], [8.923, 6.351, 2.055], [3.45, 9.687, 3.08], [5.717, 10.051, 0.347]], "Te": [[1.661, 1.861, 2.919], [4.575, 2.962, 11.095]]}}, "run_times": ["melt and quench on the learned potential PET-MAD-S 1.6 (with VASP's single points, to correct its pressure), 6 runs (97 to 100 atoms): 7,537 to 9,080 s each on 4 vCPUs (AMD EPYC).", "r²SCAN+rVV10 relaxation in VASP, 6 runs (97 to 100 atoms): 1,041 to 3,980 s each on 16 vCPUs (AMD EPYC, Intel Xeon).", "r²SCAN response to a field in VASP, 4 runs (97 to 100 atoms): 2,014 to 2,919 s each on 16 vCPUs (AMD EPYC).", "r²SCAN+rVV10 force constants in VASP, 4 runs (97 to 100 atoms): 926 to 1,309 s each on 16 vCPUs (AMD EPYC, Intel Xeon).", "r²SCAN+rVV10 elastic constants in VASP, 6 runs (97 to 100 atoms): 1,563 to 3,265 s each on 16 vCPUs (AMD EPYC).", "HSE06 levels in VASP, 4 runs (97 to 100 atoms): 241 to 423 s each on 16 vCPUs (AMD EPYC, Intel Xeon).", "r²SCAN optical spectrum in VASP, 4 runs (97 to 100 atoms): 820 to 1,575 s each on 16 vCPUs (AMD EPYC, Intel Xeon).", "r²SCAN response to a field in VASP (again, by damped steps, as the Born charges had missed their sum rule) (100 atoms): 5,409 s on 16 vCPUs (AMD EPYC)."]}